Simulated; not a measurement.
{"formula": "Ca5PtGa2", "space_group": "I4/mcm", "property": "plasma frequency and Fermi velocity", "method": {"name": "r²SCAN", "program": "The DFT code and BoltzTraP2 26.3.1", "known_error": "In our tests on 28 metals, its plasma frequencies missed the measured ones by 13% in the median and were mostly too high, most of all in the magnets Fe and FeSn, at 1.7 and 2.6 times the measured."}, "notes": ["BoltzTraP2 interpolated the bands from 2266 irreducible k-points. The sums over the Fermi surface are at 300 K, without spin–orbit coupling. The plasma frequency is Drude's, unscreened. All electrons are taken to have one mean free path λ, which isn't calculated. Correlations that make electrons heavier are left out."], "values": {"plasma_frequency_eV": 2.43, "rms_fermi_velocity_1e5_m_per_s": 3.12, "resistivity_times_mean_free_path_1e-16_ohm_m2": 27.8, "lowest_plasma_frequency_eV": 2.11, "highest_plasma_frequency_eV": 2.57, "resistivity_times_mean_free_path_along_best_axis_1e-16_ohm_m2": 25.0, "resistivity_times_mean_free_path_along_worst_axis_1e-16_ohm_m2": 36.1}, "structure": {"cell": {"a": 7.512, "c": 15.486}, "sites": [["Ca", "4c", 0, 0, 0], ["Ca", "16l", 0.1774, 0.6774, 0.1508], ["Pt", "4a", 0, 0, 0.25], ["Ga", "8h", 0.3847, 0.8847, 0]], "relaxed_in": "r²SCAN", "starting_structure": "a calculated one from the Alexandria database"}, "ground_state": {"method": "r²SCAN", "program": "dft", "energy_above_hull_meV_per_atom": 78, "magnetic_order": "none"}, "notes_on_the_results": {"notes": ["The plasma frequency is 2.57 eV in the ab plane and 2.11 along c, with a root mean square of 2.43. On their own k-mesh, these sums have 0.63 states per eV and atom at the Fermi level.", "The resistivity times λ is 25.0 × 10⁻¹⁶ Ω m² in the ab plane and 36.1 along c, with a harmonic mean of 27.8."]}, "run_times": {"this_property": ["r²SCAN single point with band energies, 12 runs (16 atoms, 147 k-points): from 19 s (bands at 27 k-points) to 2.2 min (bands at 1,133 k-points) on 16 vCPUs, summing to 15 min.", "BoltzTraP2, band interpolation and Boltzmann transport, 6 runs (16 atoms, 10 bands): from 2 s (27 irreducible k-points) to 34 s (2,266 irreducible k-points) on 4 vCPUs (AMD EPYC), summing to 50 s.", "Together these used 4.0 vCPU-hours."]}}